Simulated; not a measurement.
{"formula": "Ba2CrUO6", "space_group": "Fm-3m", "property": "effective masses", "method": {"name": "r²SCAN+U without spin–orbit coupling or phonons, as the bare bands' conductivity masses, averaged over each edge's carriers at 300 K", "program": "The DFT code and BoltzTraP2 26.3.1"}, "notes": ["The distance to the next band is the least at one k-point, among the states within 0.1 eV of the edge.", "The masses are averaged over magnetic domains.", "The moments are held in their order, which a real crystal may have lost at 300 K. Another order, even of nearly the same energy, can halve or double a heavy mass.", "Values are capped at 50 mₑ. A heavier mass is only rough, and the interpolation's noise can make it far too light.", "These masses can depend strongly on the U, and with the same U two codes differed by a quarter in one of our tests. Real carriers in such a crystal may hop as small polarons, which are left out.", "In reality an actinide's 5f bands are much changed by spin–orbit coupling and by correlation, which are left out, so the figures for any edge that is made of them are only a rough guide.", "The remaining notes are on the crystal's structure and ground state.", "The ground state's moments on uranium are the spins alone, without the orbital moments that spin–orbit coupling brings. The real moments on uranium, and their order, may be quite different, or they may vanish.", "In our tests on oxides, the gap in r²SCAN with a U missed measured ones by 0.5 eV on average, and was about as often too wide as too narrow.", "With spin–orbit coupling a gap in r²SCAN+U is usually too narrow, so it needn't be nearer the real one than the gap without.", "r²SCAN+U can choose the wrong magnetic order, or give one to a crystal that really has none."], "caution": "Some of these results are doubtful; see the notes after them.", "values": {"electron_mass_mₑ": 1.9, "electron_density_of_states_mass_mₑ": 9.2, "effective_density_of_conduction_states_at_300_K_per_cm3": 7e+20, "distance_to_the_next_conduction_band_of_its_spin_eV": 0.17, "hole_mass_mₑ": "over 50", "hole_density_of_states_mass_mₑ": 19, "effective_density_of_valence_states_at_300_K_per_cm3": 2.1e+21, "distance_to_the_next_valence_band_of_its_spin_eV": 0.16}, "structure": {"cell": {"a": 8.325}, "sites": [["Ba", "8c", 0.25, 0.25, 0.25], ["Cr", "4a", 0, 0, 0], ["U", "4b", 0.5, 0.5, 0.5], ["O", "24e", 0.2421, 0, 0]], "relaxed_in": "r²SCAN+U (U = 1 eV on Cr and 1 eV on uranium)", "starting_structure": "a calculated one from the Materials Project"}, "ground_state": {"method": "r²SCAN+U", "program": "dft", "energy_above_hull_meV_per_atom": 0, "magnetic_order": "antiferromagnetic"}, "notes_on_the_results": {"notes": ["Holes: 170 mₑ in all directions. Their density-of-states mass, with all bands and valleys, is 19.3 mₑ. At the edge's own wavevector, the next band of its spin lies 0.24 eV lower. Among the states within 0.1 eV of the edge, that vertical distance falls to about 0.16 eV.", "The magnetic cell is twice as large as the crystal's primitive cell. That folds the bands, so the next band can be the same one, brought from another wavevector.", "The remaining notes are on the crystal's structure and ground state.", "One compound that might be among its lowest competing phases, Ba₁₇U₁₁O₄₂ (from the Materials Project, space group P-1, with 70 atoms in its primitive cell), went uncalculated, so the energy above the hull may be too low.", "The lowest calculated mixture of competing phases rests on the fitted energy of Cr, with which that metal's compounds are usually off by 0.1 eV for each of its atoms, and seldom by over 0.3. Alloys and other metal-rich compounds of Cr are left out in r²SCAN+U, and one of them might lower the mixture."], "on_the_method": {"known_error": "We have no test on magnets or on bands as narrow as its holes', whose masses depend strongly on the functional and the U, and whose real carriers often hop as small polarons."}}, "run_times": {"this_property": ["r²SCAN+U single point with band energies, 6 runs (20 atoms, 216 k-points, spin-polarised): from 17 s (bands at 1 k-point) to 1.7 min (bands at 221 k-points) on 16 vCPUs, summing to 6.6 min.", "BoltzTraP2, band interpolation and Boltzmann transport (20 atoms, 14 bands, 448 irreducible k-points): 7 s on 4 vCPUs (AMD EPYC).", "Together these used 1.8 vCPU-hours."]}}